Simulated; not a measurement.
{"formula": "ErCuPb", "space_group": "P6_3mc", "property": "Seebeck coefficient against doping and temperature", "of": {"carriers": "holes"}, "method": {"name": "Boltzmann equation at a constant relaxation time, on r²SCAN's bands with spin–orbit coupling", "program": "VASP 6.6.1 and BoltzTraP2 26.3.1", "known_error": "In our tests on six undoped semimetals at 300 K, it had the wrong sign in four, and missed the measured coefficients by 9 to 177 μV/K. In later tests with our DFT code on ScAs and WSi₂, whose bands overlap by over 1 eV, it had the right signs, and missed their small coefficients by up to 7 μV/K. Our only test on a doped crystal whose bands overlap by over 0.1 eV in r²SCAN was Cu₃SbSe₄, which is really a semiconductor, and there it missed measured coefficients by up to 340 μV/K."}, "notes": ["The bands are VASP's, with its own PAW files, since our DFT code can't give spin–orbit coupling with the PAW files that we made to hold 4f in the core. So their gap without the coupling can differ from the ground state's.", "Each mass is that of one parabolic band with as many holes and the same conductivity or Seebeck coefficient. Those are of the holes alone, and count the undoped crystal's own among them.", "The values without an axis are for grains of all orientations side by side.", "While one sign of carrier conducts, the coefficient depends on how the relaxation time changes with energy, and not on its length. The second set of values has scattering in proportion to the density of states, which in doped crystals missed measurements by more, nearly always falling short, and sometimes had the wrong sign. Among undoped semimetals it had the measured sign in CoSi, NbP, NbAs, TaAs and ScAs, but on r²SCAN's bands not in Fe₂VAl.", "Doping only moves the Fermi level in the static crystal's bands, which is crude at 10²¹ per cm³. Phonon drag and polarons are left out, and whether the crystal can be so doped or so heated isn't calculated.", "The remaining notes are on the crystal's structure and ground state.", "A real form can lie above another if it is made at high pressure or temperature. DFT can also misrank two forms, as r²SCAN puts rutile above anatase, and hcp Co above bcc.", "Er is calculated as trivalent, with its 4f electrons held in the core, so their moment and levels are left out. Its PAW file is pslibrary's, regenerated with an added f projector that was set by agreement with VASP.", "The ground state's values with spin–orbit coupling are our DFT code's without it, plus the changes that VASP finds in r²SCAN, since our DFT code can't add it with our PAW files that hold 4f electrons in the core."], "caution": "Some of these results are doubtful; see the notes after them.", "values": {"net_doping_per_cm3": [1e+18, 1e+19, 1e+20, 1e+21], "seebeck_coefficient_microvolt_per_K": {"300 K": [-14, -14, -15, 5], "600 K": [-26, -26, -26, 7], "900 K": [-34, -33, -32, 7]}, "seebeck_coefficient_with_scattering_by_density_of_states_microvolt_per_K": {"300 K": [3, 3, 2, -13], "600 K": [10, 10, 9, -12], "900 K": [13, 13, 12, -11]}, "seebeck_coefficient_by_axis_microvolt_per_K": {"a": {"300 K": [-14, -14, -15, 1], "600 K": [-26, -26, -26, -1], "900 K": [-34, -34, -33, -3]}, "c": {"300 K": [-16, -16, -14, 22], "600 K": [-28, -28, -24, 38], "900 K": [-33, -33, -27, 46]}}, "conductivity_over_relaxation_time_1e18_per_ohm_m_s": {"300 K": [80, 80, 78, 61], "600 K": [80, 80, 77, 64], "900 K": [81, 81, 79, 68]}, "conductivity_over_relaxation_time_by_axis_1e18_per_ohm_m_s": {"a": {"300 K": [100, 100, 99, 74], "600 K": [100, 100, 98, 77], "900 K": [100, 100, 99, 81]}, "c": {"300 K": [36, 35, 34, 36], "600 K": [37, 37, 35, 38], "900 K": [39, 39, 38, 42]}}, "undoped_seebeck_coefficient_microvolt_per_K": {"300 K": -14, "600 K": -26, "900 K": -34}, "undoped_seebeck_coefficient_with_scattering_by_density_of_states_microvolt_per_K": {"300 K": 3, "600 K": 10, "900 K": 13}, "undoped_seebeck_coefficient_by_axis_microvolt_per_K": {"a": {"300 K": -14, "600 K": -26, "900 K": -34}, "c": {"300 K": -16, "600 K": -28, "900 K": -33}}, "undoped_conductivity_over_relaxation_time_1e18_per_ohm_m_s": {"300 K": 81, "600 K": 80, "900 K": 81}, "undoped_conductivity_over_relaxation_time_by_axis_1e18_per_ohm_m_s": {"a": {"300 K": 100, "600 K": 100, "900 K": 100}, "c": {"300 K": 36, "600 K": 37, "900 K": 39}}, "undoped_carriers_of_each_sign_per_cm3": {"300 K": 4.6e+20, "600 K": 4.8e+20, "900 K": 5.4e+20}, "fermi_level_below_the_valence_band_top_eV": {"300 K": [0.84, 0.84, 0.86, 1.09], "600 K": [0.85, 0.85, 0.87, 1.08], "900 K": [0.86, 0.86, 0.88, 1.07]}, "conductivity_mass_in_electron_masses": {"300 K": [0.29, 0.29, 0.29, 0.46], "600 K": [0.3, 0.3, 0.31, 0.47], "900 K": [0.32, 0.33, 0.34, 0.49]}, "seebeck_mass_in_electron_masses": {"300 K": [0.25, 0.25, 0.25, 0.23], "600 K": [0.25, 0.25, 0.25, 0.31], "900 K": [0.26, 0.26, 0.26, 0.38]}, "highest_power_factor_over_relaxation_time_1e10_W_per_m_K2_s": {"300 K": 0.17, "600 K": 0.29, "900 K": 0.34}, "doping_at_that_power_factor_per_cm3": {"300 K": 1e+21, "600 K": 1e+21, "900 K": 1e+21}, "seebeck_coefficient_at_that_power_factor_microvolt_per_K": {"300 K": 5, "600 K": 7, "900 K": 7}, "overlap_of_these_bands_eV": 1.02}, "structure": {"cell": {"a": 4.544, "c": 7.307}, "sites": [["Er", "2a", 0, 0, 0], ["Cu", "2b", "1/3", "2/3", 0.1662], ["Pb", "2b", "1/3", "2/3", 0.7694]], "relaxed_in": "r²SCAN", "starting_structure": "a calculated one from the Materials Project"}, "ground_state": {"method": "r²SCAN", "program": "our DFT code", "energy_above_hull_meV_per_atom": 29, "magnetic_order_without_4f_moments": "none"}, "notes_on_the_results": {"notes": ["The undoped crystal's own electrons and holes change the coefficient by 10 μV/K or more up to 10²⁰ per cm³ at 300 K, up to 10²¹ at 600 K and up to 10²¹ at 900 K, and the second set's often at heavier doping and lower temperature too. Those values, of which some even have their sign reversed, hang on the overlap, and on giving electrons and holes the same relaxation time. r²SCAN can close a real gap. In our DFT code and without spin–orbit coupling, HSE06 gives these bands no gap.", "The bands have an overlap of 1.02 eV, against an overlap of 1.03 eV without spin–orbit coupling. A narrow gap or an overlap can change much with the method, and these results with it. The 4f electrons of Er are held in the core. That leaves out their moments, which would scatter the carriers, and their levels, which may lie in the gap and trap them.", "Within 0.3 eV of their top, the valence bands have maxima at a point near k = (0, 0, 0.17) (2 valleys). Here k is in the reciprocal axes of the conventional cell. Valleys with a barrier of under 15 meV between them count as one.", "BoltzTraP2 interpolated the bands from 670 k-points that symmetry leaves distinct, and misses further points in and around the overlap by about 2 meV.", "If the real crystal has a gap, even HSE06 may leave it too narrow or closed, since the structure was relaxed without one, which can move the bonds that set it.", "The undoped values hang on the overlap, and the coefficient above all on the assumption that electrons and holes have the same relaxation time. At 300, 600 and 900 K the two sets disagree even in its sign, so the bands alone don't settle it.", "The highest power factor is sought among the dopings of 10¹⁷ to 10²¹ per cm³ that give the coefficient the carriers' own sign, and leave the Fermi level within 0.5 eV of the overlap. At 300, 600 and 900 K it is still rising at one of those limits. At 300, 600 and 900 K its coefficient is under 100 μV/K in size, so the carriers' own conduction of heat would leave a poor thermoelectric.", "The remaining notes are on the crystal's structure and ground state.", "The crystal lies 29 meV per atom above another structure of this formula, one built by analogy with a form of ErAuPb, in space group F-43m."]}, "run_times": {"this_property": ["VASP, r²SCAN single point, 2 runs (6 atoms): 37 s (48 k-points, light settings) and 4.4 min (486 k-points) on 4 vCPUs.", "VASP, r²SCAN single point with band energies (6 atoms, 486 k-points, bands at 95 k-points): 2.0 min on 16 vCPUs (AMD EPYC).", "VASP, r²SCAN+SOC single point with band energies, 4 runs (6 atoms, 486 k-points): from 14 min (bands at 30 k-points) to 48 min (bands at 243 k-points) on 16 vCPUs (AMD EPYC), summing to 2.5 h.", "BoltzTraP2, band interpolation and Boltzmann transport (6 atoms, 22 bands, 670 irreducible k-points): 55 s on 4 vCPUs (AMD EPYC).", "BoltzTraP2, band interpolation and search for valleys (6 atoms, 22 bands, 670 irreducible k-points): 38 s on 4 vCPUs (AMD EPYC).", "Together these used 42 vCPU-hours."]}}